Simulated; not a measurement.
{"formula": "NbIrGe", "space_group": "F-43m", "property": "Pockels effect", "method": {"name": "r²SCAN perturbation theory for χ⁽²⁾, the Raman tensors, the Born charges and the vibrations at Γ, in a clamped cell at 0 K and at low optical frequency", "program": "The DFT code, with our own scripts for combining those by Veithen, Gonze and Ghosez's formula", "known_error": "In our tests on three crystals whose gaps in r²SCAN are under 1.5 eV, CdSe's r was 0.9 times the measured one, GaAs's 1.4 times, and CuCl's had the wrong sign."}, "notes": ["r is in Voigt's notation, with x, y and z along a, b and c. Symmetry gives the entries that aren't listed, and all change sign in the inverted crystal.", "Each largest value is over all polarisations of the light and directions of the field. The field's sense, which isn't given, is the one that makes r positive, and its parts' signs follow that.", "A field E changes the refractive index n by −n³rE/2.", "A direction in square brackets is a lattice vector's.", "The values leave out spin–orbit coupling.", "The remaining notes are on the crystal's structure and ground state.", "In an intermetallic compound, boride, carbide or silicide of a transition metal, the gap in r²SCAN can be too wide as well as too narrow."], "structure": {"cell": {"a": 5.987}, "sites": [["Nb", "4a", 0, 0, 0], ["Ir", "4c", 0.25, 0.25, 0.25], ["Ge", "4b", 0.5, 0.5, 0.5]], "relaxed_in": "r²SCAN", "starting_structure": "a calculated one from the Alexandria database"}, "values": {"largest_r_pm_per_V": 1.98, "largest_n3r_pm_per_V": 163, "largest_n3r_over_the_permittivity_along_the_field_pm_per_V": 5.83, "of_the_largest_r": {"light_polarised": "along [111]", "field": "along [111]", "electrons_part_pm_per_V": 1.07, "ions_part_pm_per_V": 0.9, "clamped_permittivity_along_the_field": 28.0, "vibrations_that_give_most": [{"frequency_cm-1": 219, "part_pm_per_V": 1.13, "kinetic_energy": "66% on Nb and 34% on Ir"}, {"frequency_cm-1": 199, "part_pm_per_V": -0.23, "kinetic_energy": "80% on Ge and 12% on Ir"}]}, "r_pm_per_V": {"r41": -1.71}, "electrons_parts_pm_per_V": {"r41": -0.93}, "ions_parts_pm_per_V": {"r41": -0.78}, "refractive_index": 4.351}, "ground_state": {"method": "r²SCAN", "program": "dft", "energy_above_hull_meV_per_atom": 0, "magnetic_order": "none"}, "notes_on_the_results": {"notes": ["The electrons' response keeps r²SCAN's own gap, which is about 0.9 eV on its k-mesh, though a mesh can miss the band edges. The cell is clamped, as above its acoustic resonances, so the part that a piezoelectric strain adds is left out.", "The product n³r is largest for about the same light and field as r.", "The ratio of n³r to the clamped permittivity along the field is largest for about the same light and field as r."]}, "run_times": {"this_property": ["r²SCAN DFPT Raman tensors and χ⁽²⁾ with their ground state (3 atoms, 6×6×6 k-mesh, 12×12×12 k-mesh for the density and further k-points of its own for the field's response): 79 s on 16 vCPUs (Intel Xeon).", "r²SCAN DFPT Γ-point phonons, permittivity and Born charges with their ground state (3 atoms, 432 k-points, further k-points of its own for the field's response): 38 s on 4 vCPUs (Intel Xeon).", "Together these used 24 vCPU-minutes."]}}